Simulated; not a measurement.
{"formula": "SrSe", "space_group": "Fm-3m", "property": "surface energy and band edges", "of": {"face": "(2 1 0)", "termination": "SrSe, with SrSe at 1.40 Å beneath it as cut"}, "method": {"name": "r²SCAN+rVV10 on a slab, with HSE06 for the band edges that are marked so", "program": "dft", "known_error": "In our tests on ten faces, ionisation energies were on average 0.4 eV off in HSE06 and 0.8 in r²SCAN, and up to 1.1 and 1.7 too low (MgO), and seven faces' affinities 0.3 and 0.4 eV off on average, and up to 0.9 and 1.2; the surface energy is untested."}, "notes": ["The cut breaks 13.8 Sr–Se (3.12 Å) bonds per nm², for the two new faces together.", "The slab is bare and stoichiometric. A learned potential (PET-OMat) chose its cut and starting positions, from which r²SCAN+rVV10 relaxed it, with its middle held. A reconstruction may have been missed.", "The remaining notes are on the crystal's structure and ground state.", "The gap in r²SCAN+rVV10 is typically 20 to 30% too narrow, by our tests."], "values": {"surface_energy_J_per_m2": 0.77, "ionisation_energy_eV": 4.83, "electron_affinity_eV": 2.24, "ionisation_energy_hse06_eV": 5.1, "electron_affinity_hse06_eV": 2.03, "gap_at_face_eV": 2.59, "tensile_surface_stress_averaged_over_directions_N_per_m": 0.4, "outer_atoms_move_out_from_slab_middle_A": {"Sr": -0.13, "Se": 0.02}}, "measured": ["Measured on SrSe (Fm-3m): electron affinity 1.77 eV (temperature dependence of conductivity and thermionic emission)."], "structure": {"cell": {"a": 6.243}, "sites": [["Sr", "4a", 0, 0, 0], ["Se", "4b", 0.5, 0.5, 0.5]], "relaxed_in": "r²SCAN+rVV10", "starting_structure": "a measured one from the Crystallography Open Database", "slab": {"atoms": 30, "thickness_A": 20.9, "surface_cell": {"a": 6.24, "b": 7.65, "gamma": 114.1}}}, "ground_state": {"method": "r²SCAN+rVV10", "program": "dft", "energy_above_hull_meV_per_atom": 0, "magnetic_order": "none"}, "notes_on_the_results": {"notes": ["Another cut of this face gives 0.79 J/m²."]}, "run_times": {"this_property": ["The learned potential PET-OMat, first guess at the structure, which DFT may not use (2 atoms): 8 s on 4 vCPUs (AMD EPYC).", "The learned potential PET-OMat, screening and relaxations of candidate slabs, 3 runs (at most 128 atoms): from 22 s (1 face) to 37 s (8 faces) on 16 vCPUs, summing to 91 s.", "r²SCAN+rVV10 relaxation in a fixed cell, 2 runs (16 k-points, cell with vacuum): 12 s (10 atoms, 4 steps) and 19 s (14 atoms, 3 steps) on 4 vCPUs (AMD EPYC).", "r²SCAN+rVV10 relaxation in a fixed cell, 8 runs (cell with vacuum, 4 steps): from 10 s (14 atoms, 12 k-points) to 54 s (60 atoms, 6 k-points) on 16 vCPUs (AMD EPYC), summing to 3.3 min.", "r²SCAN+rVV10 single point, 14 runs: from 4 s (2 atoms, 200 k-points) to 42 s (44 atoms, 2 k-points, cell with vacuum) on 4 vCPUs (AMD EPYC), summing to 3.6 min.", "r²SCAN+rVV10 single point, 6 runs (cell with vacuum): from 12 s (22 atoms, 16 k-points) to 51 s (60 atoms, 8 k-points) on 16 vCPUs (AMD EPYC), summing to 2.6 min.", "r²SCAN+rVV10 single point with band energies, 5 runs (cell with vacuum): from 12 s (14 atoms, 25 k-points, bands at 23 k-points) to 92 s (60 atoms, 8 k-points, bands at 14 k-points) on 16 vCPUs (AMD EPYC), summing to 3.7 min.", "r²SCAN+rVV10 single point with band energies (2 atoms, 5×5×5 k-mesh, bands at 1 k-point): 4 s on 4 vCPUs (AMD EPYC).", "HSE06 single point with band energies (2 atoms, 5×5×5 k-mesh, bands at 1 k-point): 5 s on 16 vCPUs (AMD EPYC).", "HSE06 single point, 5 runs (cell with vacuum): from 30 s (10 atoms, 9 k-points) to 50 min (44 atoms, 2 k-points) on 16 vCPUs (AMD EPYC), summing to 63 min.", "Together these used 20 vCPU-hours.", "These runs were for 5 cuts of its faces together."]}}